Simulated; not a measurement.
{"formula": "Ca5Ir3O12", "space_group": "P-62m", "property": "Raman spectrum", "method": {"name": "harmonic modes at Γ, from force constants by displacements in r²SCAN", "program": "The DFT code, with our own scripts for the modes and their symmetries", "known_error": "In our tests on 8 metals, half of 23 measured Raman lines were met within 2.1%, but three were 13 to 15% off."}, "notes": ["Only a few kinds of bond are examined in naming a mode's motion, so it may also stretch others.", "The lines' areas aren't calculated.", "The magnetic order has less symmetry than the atoms, and the modes are averaged over its domains, so any splitting that it causes is left out.", "Scattering by magnons is left out.", "The k-points can move a metal's low modes far: in our tests a denser mesh raised one by half in one metal, and made a large imaginary one real in another.", "The values leave out spin–orbit coupling.", "The remaining notes are on the crystal's structure and ground state.", "Without a U, r²SCAN can turn an insulating oxide or halide with moments into a metal.", "The magnetic orders were compared without spin–orbit coupling, which is strong on Ir, and can change which is lowest.", "r²SCAN can give a metal moments that are too large, or that the real one lacks, and can choose the wrong order."], "caution": "Some of these results are doubtful; see the notes after them.", "values": {"lines_allowed_by_symmetry": 25, "strongest_line_cm-1": null, "strongest_line_percent_of_area": null, "strongest_line_efficiency_1e-9_per_cm_per_sr": null, "total_efficiency_1e-9_per_cm_per_sr": null, "lines": [{"frequency_cm-1": 78, "symmetry": "E″", "kinetic_energy_and_motion": "Ir 86%"}, {"frequency_cm-1": 100, "symmetry": "E′", "kinetic_energy_and_motion": "Ir 65%, Ca 21%"}, {"frequency_cm-1": 107, "symmetry": "A1′", "kinetic_energy_and_motion": "Ir 85%"}, {"frequency_cm-1": 134, "symmetry": "E′", "kinetic_energy_and_motion": "Ca 49%, O 37%"}, {"frequency_cm-1": 153, "symmetry": "E″", "kinetic_energy_and_motion": "Ca 89%"}, {"frequency_cm-1": 182, "symmetry": "E′", "kinetic_energy_and_motion": "Ca 78%"}, {"frequency_cm-1": 229, "symmetry": "E′", "kinetic_energy_and_motion": "Ca 89%"}, {"frequency_cm-1": 232, "symmetry": "A1′", "kinetic_energy_and_motion": "Ca 93%"}, {"frequency_cm-1": 270, "symmetry": "E′", "kinetic_energy_and_motion": "Ca 86%"}, {"frequency_cm-1": 277, "symmetry": "E′", "kinetic_energy_and_motion": "O 62%, Ca 31%"}, {"frequency_cm-1": 343, "symmetry": "E″", "kinetic_energy_and_motion": "O 96%"}, {"frequency_cm-1": 354, "symmetry": "E″", "kinetic_energy_and_motion": "O 90%"}, {"frequency_cm-1": 369, "symmetry": "E′", "kinetic_energy_and_motion": "O 85%"}, {"frequency_cm-1": 382, "symmetry": "E′", "kinetic_energy_and_motion": "O 88%"}, {"frequency_cm-1": 449, "symmetry": "A1′", "kinetic_energy_and_motion": "O 97%"}, {"frequency_cm-1": 458, "symmetry": "E′", "kinetic_energy_and_motion": "O 96%"}, {"frequency_cm-1": 477, "symmetry": "E″", "kinetic_energy_and_motion": "O 93%; stretches Ir–O"}, {"frequency_cm-1": 526, "symmetry": "E″", "kinetic_energy_and_motion": "O 99%; stretches Ir–O"}, {"frequency_cm-1": 527, "symmetry": "E′", "kinetic_energy_and_motion": "O 94%; stretches Ir–O"}, {"frequency_cm-1": 559, "symmetry": "E′", "kinetic_energy_and_motion": "O 94%; stretches Ir–O"}, {"frequency_cm-1": 567, "symmetry": "A1′", "kinetic_energy_and_motion": "O 98%; stretches Ir–O"}, {"frequency_cm-1": 575, "symmetry": "E′", "kinetic_energy_and_motion": "O 93%; stretches Ir–O"}, {"frequency_cm-1": 583, "symmetry": "A1′", "kinetic_energy_and_motion": "O 90%; stretches Ir–O"}, {"frequency_cm-1": 647, "symmetry": "E′", "kinetic_energy_and_motion": "O 92%; stretches Ir–O"}, {"frequency_cm-1": 671, "symmetry": "A1′", "kinetic_energy_and_motion": "O 99%; stretches Ir–O"}], "optical_modes_by_where_symmetry_allows_them": {"Raman": "6A1′ + 6E″", "infrared": "5A2″", "Raman and infrared": "13E′", "neither Raman nor infrared": "2A1″ + 6A2′"}}, "structure": {"cell": {"a": 9.393, "c": 3.205}, "sites": [["Ca", "2c", "1/3", "2/3", 0], ["Ca", "3f", 0.285, 0, 0], ["Ir", "3g", 0.6683, 0, 0.5], ["O", "3f", 0.5381, 0, 0], ["O", "3f", 0.8018, 0, 0], ["O", "6k", 0.2058, 0.4452, 0.5]], "relaxed_in": "r²SCAN", "starting_structure": "a calculated one from the Open Quantum Materials Database"}, "ground_state": {"method": "r²SCAN", "program": "dft", "energy_above_hull_meV_per_atom": 0, "magnetic_order": "ferrimagnetic", "kind_of_order_is_decided_in_this_method": false}, "notes_on_the_results": {"notes": ["In r²SCAN the crystal has no gap, so any laser would be in resonance.", "A separate calculation of its harmonic spectrum, by frozen waves, found no imaginary mode at its own wavevectors.", "The remaining notes are on the crystal's structure and ground state.", "The magnetic order is undecided, since the lowest states are too close to rank with confidence.", "Spin–orbit coupling takes the ground state's density of states at the Fermi level from 0.15 to 0.20 per eV per atom."]}, "run_times": {"this_property": ["r²SCAN finite-difference Γ-point phonons with their ground state (20 atoms, 405 k-points, spin-polarised): 69 min on 16 vCPUs (AMD EPYC)."]}}